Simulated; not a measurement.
{"formula": "Ba3SrNi2", "space_group": "C2/m", "property": "electric field gradients and quadrupole couplings", "method": {"name": "r²SCAN+rVV10", "program": "our DFT code", "known_error": "In our tests on 74 crystals, none a known magnet or with a U, 83 quadrupole couplings lay typically 10% from the measured ones, but small ones can be far off, and in four salts with nearly degenerate d orbitals Fe's Mössbauer splittings were mostly 1.6 to 3 times too large."}, "notes": ["The gradients are for atoms at rest. Vzz is the tensor's principal value of largest size. A coupling is the size of eQVzz/h, for the isotope's tabulated quadrupole moment Q (Stone, IAEA, INDC(NDS)-0833, 2021). A site's number counts its element's sites in the structure's order.", "The gradients are those of the magnetic state, whose order, uneven filling of the orbitals or slight distortion can give a site a gradient or an asymmetry that the structure's symmetry forbids. Where it makes a site's atoms differ, the largest is given. An NQR line leaves out the hyperfine field of that order, which would split it.", "The remaining notes are on the crystal's structure and ground state.", "r²SCAN+rVV10 can give a metal moments that are too large, or that the real one lacks, and can choose the wrong order."], "caution": "Some of these results are doubtful; see the notes after them.", "structure": {"cell": {"a": 19.495, "b": 4.276, "c": 14.713, "beta": 125.45}, "sites": [["Ba", "4i", 0.0937, 0, 0.4537], ["Ba", "4i", 0.0906, 0, 0.9551], ["Ba", "4i", 0.3362, 0, 0.2274], ["Sr", "4i", 0.3368, 0, 0.7233], ["Ni", "4i", 0.2542, 0, 0.4758], ["Ni", "4i", 0.2571, 0, 0.9796]], "relaxed_in": "r²SCAN+rVV10", "starting_structure": "a calculated one from the Alexandria database"}, "values": {"sites": {"Ba1": {"Vzz_1e21_V_per_m2": -5.13, "asymmetry": 0.25, "Vzz_axis": "at 24° to its shortest bond (to Ni)", "isotope": "137Ba", "quadrupole_coupling_size_MHz": 29.2, "highest_NQR_line_MHz": 14.8}, "Ba2": {"Vzz_1e21_V_per_m2": -4.51, "asymmetry": 0.52, "Vzz_axis": "at 22° to its shortest bond (to Ni)", "isotope": "137Ba", "quadrupole_coupling_size_MHz": 25.7, "highest_NQR_line_MHz": 13.4}, "Ba3": {"Vzz_1e21_V_per_m2": -4.92, "asymmetry": 0.58, "Vzz_axis": "towards a neighbouring Ni", "isotope": "137Ba", "quadrupole_coupling_size_MHz": 28.1, "highest_NQR_line_MHz": 14.8}, "Sr": {"Vzz_1e21_V_per_m2": 4.58, "asymmetry": 0.69, "isotope": "87Sr", "quadrupole_coupling_size_MHz": 33.8, "highest_NQR_line_MHz": 5.4}, "Ni1": {"Vzz_1e21_V_per_m2": 1.7, "asymmetry": 0.71, "isotope": "61Ni", "quadrupole_coupling_size_MHz": 6.64, "highest_NQR_line_MHz": 3.59}, "Ni2": {"Vzz_1e21_V_per_m2": null}}}, "ground_state": {"method": "r²SCAN+rVV10", "program": "our DFT code", "energy_above_hull_meV_per_atom": 49, "magnetic_order": "ferrimagnetic"}, "notes_on_the_results": {"notes": ["In 10²¹ V/m², Vzz comes out as +1.16 (asymmetry 0.16) at Ni2. That isn't given as a value, since it changes much with the k-points.", "At Ba1, a coarser mesh of k-points changes the gradient by 18%.", "At Ba2, a coarser mesh of k-points changes the gradient by 10%.", "At Ba3, a coarser mesh of k-points changes the gradient by 14%.", "The gradient at Ni1 is less sure than the known error says. In our repeats of gradients over 0.3 × 10²¹ V/m² that passed our other checks, our DFT code's and VASP's sizes differed by over a quarter at 17 of 48 sites of Ni and 12 of 44 of Ir, against 4% of all others.", "At Sr and Ni1, a coarser mesh of k-points may change the gradient by up to a quarter, or by 0.04 × 10²¹ V/m² where it is small.", "The remaining notes are on the crystal's structure and ground state.", "Its opposed Ni moments are equal, as in an antiferromagnet, and it counts as ferrimagnetic only because no symmetry relates their sites."]}, "run_times": {"this_property": ["Our DFT code, r²SCAN+rVV10 single point with electric field gradients, with its SCF unconverged (12 atoms, 400 k-points, spin-polarised): 9.2 min on 16 vCPUs (AMD EPYC).", "Our DFT code, r²SCAN+rVV10 single point with electric field gradients (12 atoms, 400 k-points, spin-polarised): 14 min on 32 vCPUs (AMD EPYC).", "Our DFT code, r²SCAN+rVV10 single point with electric field gradients (12 atoms, 225 k-points, spin-polarised): 18 min on 16 vCPUs (AMD EPYC).", "Together these used 15 vCPU-hours."]}}